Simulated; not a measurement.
{"formula": "EuNi9In2", "space_group": "P4/mbm", "property": "Bader charges", "method": {"name": "r²SCAN, with Bader's analysis of the density", "program": "our DFT code", "known_error": "In our tests on over 100 crystals, our DFT code's and VASP's mean charges of an element differed by 0.01 e in the median, and by about 0.3 e at most, in perchlorates, where our DFT code's match a calculation with all the electrons."}, "notes": ["Sites are numbered by element in the order of the structure's list, and are given only where an element's atoms differ by 0.05 e or more.", "A Bader charge is not an oxidation state: in a salt it's usually smaller, and in an alloy it also counts how the atoms share the space.", "Our own script averages the atoms' charges, and gives any maximum of the density on a bond between two like atoms of a non-metal or metalloid to those atoms.", "Electrons between the atoms, as in an electride, count as an atom's unless the density has a maximum there.", "The remaining notes are on the crystal's structure and ground state.", "r²SCAN puts Eu's filled 4f levels too high, which narrows the gap of a compound of divalent Eu or closes it, and its volume can be 5% too small. It also binds trivalent Eu too weakly, by about 0.6 eV for each Eu atom beyond its usual error, in our test against measurement.", "r²SCAN can give a metal moments that are too large, or that the real one lacks, and can choose the wrong order."], "caution": "The crystal's structure or ground state is in some doubt; see the notes after the results.", "structure": {"cell": {"a": 8.18, "c": 4.884}, "sites": [["Eu", "2a", 0, 0, 0], ["Ni", "2c", 0, 0.5, 0.5], ["Ni", "8j", 0.0663, 0.2091, 0.5], ["Ni", "8k", 0.1754, 0.6754, 0.2534], ["In", "4g", 0.3751, 0.8751, 0]], "relaxed_in": "r²SCAN", "starting_structure": "a calculated one from the Materials Project"}, "values": {"mean_charges_e": {"Eu": 1.34, "Ni": -0.24, "In": 0.42}, "charges_of_unlike_sites_e": {"Ni1": -0.15, "Ni2": -0.18, "Ni3": -0.32}, "mean_basin_volumes_Å3": {"Eu": 17.2, "Ni": 12.6, "In": 16.3}}, "ground_state": {"method": "r²SCAN", "program": "our DFT code", "energy_above_hull_meV_per_atom": 13, "magnetic_order": "antiferromagnetic", "kind_of_order_is_decided_in_this_method": false}, "notes_on_the_results": {"notes": ["The remaining notes are on the crystal's structure and ground state.", "The magnetic order is undecided, since the lowest states are too close to rank with confidence.", "In its magnetic order, a distortion shifts atoms by up to 0.02 Å, which is averaged out in the structure that is given."]}, "run_times": {"this_property": ["Our DFT code, r²SCAN single point with Bader charges (48 atoms, 150 k-points, spin-polarised): 10 min on 16 vCPUs (AMD EPYC)."]}}